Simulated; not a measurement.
{"formula": "Pb2HfS4", "space_group": "Pbam", "property": "electric field gradients and quadrupole couplings", "method": {"name": "r²SCAN+rVV10", "program": "dft", "known_error": "In our tests on 74 crystals, 83 quadrupole couplings of various elements lay typically 10% from the measured ones, and within 25% four times in five, though small ones can be far off."}, "notes": ["The gradients are for atoms at rest. Vzz is the tensor's principal value of largest size. A coupling is the size of eQVzz/h, for the isotope's tabulated quadrupole moment Q (Stone, IAEA, INDC(NDS)-0833, 2021). A site's number counts its element's sites in the structure's order.", "Spin–orbit coupling is left out, which can move the gradients at and beside Pb and Hf. In our tests it moved some heavy elements' by next to nothing, and Bi's in Bi₂Se₃ by over half.", "We haven't compared a gradient at Pb with measurement, so the known error doesn't cover it.", "The remaining notes are on the crystal's structure and ground state.", "Without spin–orbit coupling, the gap in r²SCAN+rVV10 of a compound of Pb, Bi or Po can be far wider than the real one, as it is in PbTe and Bi₂Te₃.", "With spin–orbit coupling a gap in r²SCAN+rVV10 is usually too narrow, so it needn't be nearer the real one than the gap without."], "values": {"sites": {"Pb": {"Vzz_1e21_V_per_m2": 14.8, "asymmetry": 0.51}, "Hf": {"Vzz_1e21_V_per_m2": -9.88, "asymmetry": 0.69, "isotope": "177Hf", "quadrupole_coupling_size_MHz": 805, "highest_NQR_line_MHz": 164}, "S1": {"Vzz_1e21_V_per_m2": 1.79, "asymmetry": 0.4, "Vzz_axis": "at 76° to its shortest bond (to Hf)", "isotope": "33S", "quadrupole_coupling_size_MHz": 3.0, "highest_NQR_line_MHz": 1.54}, "S2": {"Vzz_1e21_V_per_m2": -4.5, "asymmetry": 0.39, "Vzz_axis": "towards a neighbouring Hf", "isotope": "33S", "quadrupole_coupling_size_MHz": 7.55, "highest_NQR_line_MHz": 3.87}}}, "structure": {"cell": {"a": 7.374, "b": 12.076, "c": 3.846}, "sites": [["Pb", "4g", 0.1096, 0.3278, 0], ["Hf", "2b", 0, 0, 0.5], ["S", "4g", 0.2205, 0.0487, 0], ["S", "4h", 0.1174, 0.8028, 0.5]], "relaxed_in": "r²SCAN+rVV10", "starting_structure": "a calculated one from the Alexandria database"}, "ground_state": {"method": "r²SCAN+rVV10", "program": "dft", "energy_above_hull_meV_per_atom": 28, "magnetic_order": "none"}, "notes_on_the_results": {"notes": ["By Löwdin's projections, S1's p orbital along the axis of Vzz holds 1.55 electrons, and the two across it 1.60 each on average; S2's p orbital along the axis of Vzz holds 1.65 electrons, and the two across it 1.52 each on average. These counts move charge from anions to cations, so they compare only between sites with like neighbours, and to about 0.03 electron. In our tests an imbalance of under 0.2 electron followed the gradient poorly."]}, "run_times": {"this_property": ["r²SCAN+rVV10 single point with electric field gradients (14 atoms, 112 k-points): 31 s on 4 vCPUs (Intel Xeon).", "r²SCAN+rVV10 single point (14 atoms, 112 k-points): 43 s on 4 vCPUs (Intel Xeon).", "Together these used 4.9 vCPU-minutes."]}}